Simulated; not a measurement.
{"material": "amorphous Fe₄₄Co₂₇Ta₁₇Nb₁₂", "nominal_atomic_percent": {"Co": 27.0, "Fe": 44.0, "Nb": 12.0, "Ta": 17.0}, "how_its_cells_were_made": "The learned potential PET-OMat-S 1.0 cooled 4 melts of about 100 atoms (starting temperature 1900 to 2100 K) at 15 to 17 K/ps, with its pressure corrected to DFT's, to 45% of their starting temperature, and then to 300 K in a few ps. VASP, in r²SCAN at one k-point, with collinear spin from a ferromagnetic start, then relaxed each glass's atoms and volume at 0 K. So fast a quench leaves more disorder than a real glass has, and the composition may really crystallise or unmix.", "cell": "Number 4 of 4. One cell's values scatter about the glass's.", "atoms_in_the_cell": {"Co": 27, "Fe": 44, "Nb": 12, "Ta": 17}, "structure": {"method": "A learned potential's quench, relaxed in r²SCAN by VASP.", "cubic_cell_side_angstrom": 11.002, "positions_angstrom": {"Co": [[4.29, 9.54, 8.33], [9.78, 7.53, 3.61], [2.5, 6.92, 4.3], [7.35, 1.05, 8.83], [2.59, 6.59, 10.01], [3.56, 2.9, 3.28], [2.62, 4.2, 5.12], [10.32, 1.7, 2.25], [4.16, 2.11, 6.09], [9.82, 0.75, 9.21], [10.43, 6.67, 7.75], [6.13, 2.28, 10.96], [10.38, 9.2, 7.88], [9.25, 3.65, 3.5], [7.28, 5.65, 9.19], [0.89, 10.57, 9.38], [4.38, 6.16, 5.66], [3.15, 8.24, 6.17], [6.83, 4.51, 0.4], [0.23, 4.71, 6.53], [5.84, 6.09, 1.93], [5.03, 6.26, 10.58], [10.69, 4.26, 1.62], [8.45, 3.0, 1.31], [3.09, 9.79, 4.02], [9.38, 5.23, 10.8], [2.23, 0.86, 2.58]], "Fe": [[8.67, 2.1, 7.07], [7.46, 6.71, 0.35], [8.97, 4.72, 7.69], [10.21, 9.39, 10.52], [7.92, 9.08, 0.49], [7.14, 9.89, 2.85], [8.25, 9.88, 9.25], [4.23, 1.55, 1.33], [6.62, 3.32, 7.39], [4.33, 5.34, 3.51], [0.19, 0.2, 3.85], [1.26, 1.81, 9.49], [1.0, 2.92, 3.36], [8.96, 7.44, 9.6], [3.06, 4.44, 9.42], [6.93, 10.05, 5.28], [6.45, 10.2, 7.69], [6.64, 5.65, 4.12], [8.41, 5.36, 2.24], [7.72, 3.52, 5.27], [3.07, 10.84, 10.15], [6.59, 1.29, 6.04], [5.59, 8.17, 6.61], [6.53, 0.88, 1.82], [7.68, 7.66, 2.58], [1.51, 8.62, 0.36], [5.31, 3.75, 5.12], [0.36, 7.57, 5.83], [8.65, 10.8, 6.97], [2.67, 0.44, 7.77], [0.31, 7.17, 9.79], [1.32, 9.7, 5.69], [10.4, 2.56, 10.86], [5.68, 8.35, 1.13], [3.55, 2.22, 10.13], [7.38, 7.8, 4.86], [1.2, 5.84, 0.69], [9.68, 9.91, 2.21], [2.21, 4.88, 2.6], [5.46, 4.09, 9.42], [4.28, 6.82, 8.26], [10.53, 2.84, 8.13], [3.92, 8.51, 10.4], [4.29, 4.32, 7.25]], "Nb": [[5.07, 0.74, 3.76], [1.88, 8.67, 8.38], [0.3, 5.54, 3.88], [1.79, 2.83, 0.89], [0.66, 0.08, 0.85], [9.13, 5.8, 5.35], [3.68, 10.01, 1.65], [1.0, 8.64, 3.14], [10.53, 2.74, 5.35], [9.61, 9.51, 5.0], [4.41, 10.46, 6.02], [8.27, 3.15, 9.64]], "Ta": [[5.04, 8.17, 3.91], [6.32, 8.07, 9.33], [6.53, 5.74, 6.81], [8.29, 8.01, 7.16], [2.13, 6.0, 7.14], [8.32, 1.12, 3.83], [8.55, 0.6, 0.41], [4.2, 4.27, 0.93], [4.93, 1.47, 8.31], [6.36, 3.3, 2.77], [3.28, 7.09, 1.69], [0.19, 0.53, 7.05], [2.05, 3.0, 7.36], [5.76, 10.68, 10.53], [0.47, 4.61, 9.41], [10.06, 7.32, 1.17], [2.23, 1.21, 5.04]]}}, "density": {"method": "The volume that VASP's r²SCAN gave after the learned potential's quench.", "known_error": "Against 31 measured amorphous metals it was 3% high on average, and its root-mean-square error in a change was 9%.", "g_per_cm3": 10.3}}